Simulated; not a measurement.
{"formula": "C12H18Fe3N4O18", "space_group": "P-1", "property": "band gap", "method": {"name": "HSE06, without phonons or spin–orbit coupling", "program": "dft", "known_error": "In our tests on 44 magnetic insulators of 3d metals, HSE06 missed the measured gap, mostly an edge of absorption, by 0.7 eV on average, and was usually too wide."}, "notes": ["The least direct gap is taken within one spin.", "Coordinates of k are in the reciprocal axes of the conventional cell.", "The remaining notes are on the crystal's structure and ground state.", "r²SCAN+U+rVV10 can choose the wrong magnetic order, or give one to a crystal that really has none."], "caution": "The crystal's structure or ground state is in some doubt; see the notes after the results.", "values": {"band_gap_eV": 1.55, "gap_type": "indirect, but nearly direct", "valence_top_at": "zone-boundary point k = (0.5, 0, −0.5)", "conduction_bottom_at": "zone-boundary point k = (0, 0, 0.5)", "least_direct_gap_eV": 1.56, "least_direct_gap_at": "zone-boundary point k = (0, 0, 0.5)", "sizes_of_the_largest_moments_within_atomic_spheres_μB": {"Fe": 3.48}}, "structure": {"cell": {"a": 7.266, "b": 8.846, "c": 9.176, "alpha": 109.98, "beta": 109.73, "gamma": 97.98}, "sites": [["N", "2i", 0.1012, 0.1803, 0.2606], ["N", "2i", 0.1079, 0.2705, 0.5383], ["H", "2i", 0.2534, 0.6933, 0.2465], ["H", "2i", 0.3001, 0.8363, 0.4218], ["H", "2i", 0.2968, 0.8629, 0.9569], ["H", "2i", 0.3238, 0.5952, 0.4803], ["H", "2i", 0.3745, 0.9787, 0.1552], ["H", "2i", 0.3742, 0.8261, 0.681], ["H", "2i", 0.3297, -0.0147, 0.6646], ["H", "2i", 0.4776, 0.2646, 0.9767], ["H", "2i", 0.4727, 0.6406, 0.126], ["Fe", "1a", 0, 0, 0], ["Fe", "2i", 0.103, 0.2453, 0.7669], ["C", "2i", 0.0499, 0.1481, 0.3788], ["C", "2i", 0.196, 0.3374, 0.2973], ["C", "2i", 0.2009, 0.427, 0.5715], ["C", "2i", 0.2278, 0.3685, 0.1546], ["C", "2i", 0.2403, 0.556, 0.7453], ["C", "2i", 0.2501, 0.4686, 0.4541], ["O", "2i", 0.0621, 0.9951, 0.6619], ["O", "2i", 0.1336, 0.2477, 0.0078], ["O", "2i", 0.1819, 0.5036, 0.8383], ["O", "2i", 0.2155, 0.7931, 0.2989], ["O", "2i", 0.2828, 0.9603, 0.0399], ["O", "2i", 0.3269, 0.7074, 0.788], ["O", "2i", 0.3385, 0.508, 0.1898], ["O", "2i", 0.4147, 0.9117, 0.6432], ["O", "2i", 0.429, 0.265, 0.8646]], "relaxed_in": "r²SCAN+U+rVV10 (U = 2.5 eV on Fe)", "starting_structure": "a measured one from the Crystallography Open Database"}, "ground_state": {"method": "r²SCAN+U+rVV10", "program": "dft", "energy_above_hull_meV_per_atom": 109, "band_gap_eV": 1.03, "magnetic_order": "ferrimagnetic", "kind_of_order_is_decided_in_this_method": false}, "notes_on_the_results": {"notes": ["Both edges belong to the minority spin.", "The remaining notes are on the crystal's structure and ground state.", "Its volume ends 5% smaller than in the measured structure from which it began. The calculation leaves out thermal and zero-point expansion.", "The magnetic order is undecided, since the lowest states are too close to rank with confidence."]}, "run_times": {"this_property": ["HSE06 single point with band energies (55 atoms, 18 k-points, bands at 7 k-points, spin-polarised): 3.8 min on 16 vCPUs (AMD EPYC)."]}}